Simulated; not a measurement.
{"formula": "SbP5O14", "space_group": "Pnma", "property": "point defect", "of": {"defect": "C on O's site", "site": ["O", "8d", 0.1248, 0.5026, 0.6755]}, "method": {"name": "HSE06 supercell at one k-point, with the atoms held where r²SCAN left them after a search in PBEsol, and corrected for its size", "program": "VASP 6.6.1, with our DFT code for the band gap and the permittivities, and pydefect 0.10.1 for the correction"}, "notes": ["Only the nearest neighbours are listed, so longer bonds may be left out.", "The remaining notes are on the crystal's structure and ground state.", "The gap in r²SCAN is typically 20 to 30% too narrow, by our tests.", "With spin–orbit coupling a gap in r²SCAN is usually too narrow, so it needn't be nearer the real one than the gap without."], "caution": "Some of these results are doubtful; see the notes after them.", "structure": {"cell": {"a": 8.739, "b": 12.884, "c": 9.117}, "sites": [["Sb", "4c", 0.0207, 0.25, 0.083], ["P", "4c", 0.435, 0.25, 0.0056], ["P", "8d", 0.0029, 0.582, 0.2999], ["P", "8d", 0.248, 0.5652, 0.7721], ["O", "4c", 0.2768, 0.25, 0.9492], ["O", "4c", 0.4707, 0.25, 0.165], ["O", "8d", 0.0059, 0.6305, 0.156], ["O", "8d", 0.0296, 0.1536, 0.5641], ["O", "8d", 0.1248, 0.5026, 0.6755], ["O", "8d", 0.1511, 0.1161, 0.1617], ["O", "8d", 0.1559, 0.526, 0.3491], ["O", "8d", 0.1737, 0.6259, 0.8893]], "relaxed_in": "r²SCAN", "starting_structure": "a guess, made by putting other elements into another crystal's structure, and relaxing or resizing it with learned potentials"}, "values": {"host_band_gap_eV": 6.32, "stable_charges": null, "transition_levels": [{"charges": "+2/+1", "above_valence_band_eV": 1.38, "below_conduction_band_eV": 4.94}, {"charges": "+1/-1", "above_valence_band_eV": null, "below_conduction_band_eV": null}, {"charges": "-1/-2", "above_valence_band_eV": 3.32, "below_conduction_band_eV": 3.0}]}, "ground_state": {"method": "r²SCAN", "program": "our DFT code", "energy_above_hull_meV_per_atom": 0, "magnetic_order": "none"}, "notes_on_the_results": {"notes": ["Charges from +2 to −2 were calculated, in a supercell of 80 atoms whose images lie 8.7 Å apart. There, at one mean-value k-point, away from Γ, VASP relaxed 18 defect structures with PBEsol, and then, with r²SCAN, the best at each charge that the defect held. A relaxation stops, often at its first step in the second functional, once it is predicted to gain under 4 meV more in the first or 8 meV in the second, and that gain is counted. One that runs out of steps may have up to 50 meV left. The size correction (after Kumagai and Oba) uses a static permittivity of 11 to 21 by axis. Of three sites it is on the one that is lowest at a charge of −2, by 1.10 and 1.26 eV in PBEsol. Its other charges were started only there, and on another site its levels may differ. Of the eight sites that O has, only three were calculated.", "VASP then ran HSE06 on five of the defect's structures and on the perfect cell, with the atoms held. Those are the states that were stable in r²SCAN or might become so, and the hybrid hasn't tested any other charge. The valence-band top is the perfect cell's highest level, moved by r²SCAN's step from its k-point to the true top, and the gap of 6.3 eV is HSE06's by our DFT code. These values leave out spin–orbit coupling, which narrows the ground state's gap by 0.14 eV.", "The study in r²SCAN has these doubts. The closed shell at a charge of 0 came out unstable beside a stable open one, from whose structure it wasn't started. So a lower form or spin of it may have been missed, and its energy and levels aren't settled. That charge may be the lowest in mid-gap, so the energy there isn't settled. The hybrid ran only on its structures, so a level beside a charge of 0 isn't settled here either.", "As the Fermi level rises through the gap, the defect's charge seems to go from +2 to +1, then −1, then −2. (+2/+1) lies 1.38 eV above the valence-band top and 4.94 eV below the conduction-band bottom. (+1/−1) isn't settled, and came out 2.84 eV above the valence-band top and 3.48 eV below the conduction-band bottom. It takes more than one electron at once, but there the charge 0 lies 0.01 eV higher, so near that a negative U isn't shown. (−1/−2) lies 3.32 eV above the valence-band top and 3.00 eV below the conduction-band bottom.", "Counting from the valence-band top, the study from r²SCAN's energies, in the same gap, has (+2/+1) at 1.40 eV; (+1/−1) at 2.74 eV; (−1/−2) at 3.39 eV. Not all of that study's levels are settled.", "At a charge of −2, it has 2 P at 1.59 Å, where O had 2 P at 1.58 to 1.61 Å. At a charge of −1, with one unpaired electron and 75% of the atoms' spin on one C, it has 2 P at 1.67 Å, where O had 2 P at 1.58 to 1.61 Å, and lies 0.3 Å off the site. At a charge of +1, with one unpaired electron and 67% of the atoms' spin on one C, it has 1 O at 1.42 Å, where O had 2 P at 1.58 to 1.61 Å (of which 2 P are now 1.80 to 1.84 Å away), and lies 1.1 Å off the site, and 2 O atoms have moved 0.7 to 0.8 Å off their sites. At a charge of +2, it has 1 O at 1.31 Å, where O had 2 P at 1.58 to 1.61 Å (of which 2 P are now 1.82 to 1.92 Å away), and lies 1.1 Å off the site, and one O atom has moved 0.9 Å towards the defect's site.", "At a charge of +2, HSE06 leaves a force of 1.2 eV/Å, net of any in the perfect cell, on an atom, so that state might gain up to some tenths of an eV by relaxing.", "At a charge of +2 at least one starting structure didn't settle, or rearranged the whole cell, and is left out.", "HSE06 often makes so wide a gap too narrow, by a few tenths of an eV or, in the widest, by over 2 eV, so levels may lie further from one edge or both than is given, and one just inside the true gap may be missed.", "The remaining notes are on the crystal's structure and ground state.", "The ground state's band edges weren't searched for again with spin–orbit coupling, so its gap with that may be too wide."], "on_the_method": {"known_error": "Only two deep acceptors' levels were checked, which were 0.06 and 0.13 eV deeper than measured."}}, "run_times": {"this_property": ["Our DFT code, r²SCAN single point (80 atoms, 12 k-points): 10 s on 16 vCPUs (AMD EPYC).", "Our DFT code, HSE06 single point with band energies (80 atoms, 4 k-points, bands at 2 k-points): 5.6 min on 32 vCPUs (Intel Xeon).", "Our DFT code, r²SCAN single point with band energies (80 atoms, 24 k-points, bands at 4 k-points): 55 s on 16 vCPUs (Intel Xeon).", "Our DFT code, r²SCAN DFPT Γ-point phonons, permittivity and Born charges with their ground state (80 atoms, 12 k-points, further k-points of its own for the field's response): 4.3 min on 16 vCPUs (AMD EPYC).", "pydefect, finite-size charge corrections, 24 runs: 2 to 3 s each on 4 vCPUs (AMD EPYC), summing to 68 s.", "Its runs, timed or not, include those on the perfect crystal, and the semilocal search for the defect's structures."]}}